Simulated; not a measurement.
{"film": "Ni", "face": "Ni(111)", "precursor": "Ni(CO)4", "co_reactants": ["CH3CH(CH3)OH"], "about": "A calculated cycle of thermal atomic layer deposition (ALD), in growth on one face of the film itself, so it says nothing of nucleation on another material. Its values are calculated, and use a measurement only where they say so. The precursor and the process may never have been tried, and volatility wasn't calculated. * marks an adsorbed species, (g) a gas and (s) a solid. Formulas show which atoms are joined, and no multiple bonds.", "caveat": "In rev-vdW-DF2's tests of this slab with Cl, CO and an adatom, a finer k-mesh than the energies' moved an energy of adsorption by up to 0.01 eV (0.8%), a wider cell (where the site was the same) by 0.007 eV (0.4%), and more held layers by 0.01 eV (0.6%), where the percentages are of those energies' mean size. r²SCAN+rVV10 makes the clean slab a stronger magnet than rev-vdW-DF2 does (0.81 μB an atom against 0.65), and can stand apart on it: counted from CH₄ and H₂, it puts a C atom 0.48 eV higher, against at most 0.13 on the pure metals without spin.", "series": ["Thermal ALD on Ni(111) with CH3CH(CH3)OH, in which the metal's precursor changes", "Thermal ALD on Ni(111) from Ni(CO)4, in which the co-reactant changes", "Thermal ALD from Ni(CO)4 and CH3CH(CH3)OH, in which the film or its face changes"], "conditions": "Ni(CO)4 at 10 Pa for 2 s, then CH3CH(CH3)OH at 100 Pa for 10 s, each followed by 5 s in vacuum.", "method": {"slab": "The slab was cut from the crystal at rev-vdW-DF2's lattice (a = 3.497 Å), and is 6.1 Å thick, with its lowest 50% of atoms held. It's a magnet in rev-vdW-DF2, with up to 0.7 μB on an atom, and the learned potentials that proposed its structures take no spin.", "dft": "Plane-wave PAW DFT in our DFT code. Each adsorbed fragment and each step was calculated alone on a slab about 11 to 14 Å wide. Learned potentials proposed poses and paths, and rev-vdW-DF2 gave the structures and the adsorbates' harmonic vibrations. r²SCAN+rVV10, optB88-vdW and RPBE are single points on those. optB88-vdW is close kin to rev-vdW-DF2, so their agreement shows little. RPBE has no dispersion, and can leave a molecule unbound on those structures, which acts as a false barrier to its landing, so its kinetics means little for bulky precursors.", "network": "The steps were listed by rule: the loss of each ligand, the scissions of small fragments, chosen transfers of H and of ligands, and the ways to volatile products. A step outside that list may be faster. A metal complex or silane that any of our cycles doses is taken only in the pose in which it lands, even where a step makes it on the face. Some have a form that is lower by 0.2 to about 2 eV, so such a step can be far too slow. A larger ligand breaks down only by the one or two routes that a rough search with the learned potential PET-MAD found easiest, and takes H in one order. That choice matters: for one Ru precursor, adding other cycles' carbon fragments cut the growth 7 to 600 times, and the precursor's own deposition thousands of times.", "rates": "Harmonic transition-state theory, on the adsorbates' own modes less a saddle's lowest, with those under 50 cm⁻¹ raised to that, and ideal gases with their full entropy. There's no tunnelling, and equivalent paths count once. Diffusion and a molecule's landing in its adsorbed state are assumed to have no barrier. An atom joins or leaves a solid, with no barrier, as a bare adatom. On a flat face a lone one usually lies well above the solid, so the last ligand may leave more easily at a real step or island. A metal atom can also do so with one of the face's O, as at a kink, and in a further run with one halogen. Either can give etching, which may or may not be real. Where DFT's layers of a compound film's own elements, or of Al or Zn, gather into islands, atoms also pass straight between those and the solids, which can speed etching as well as growth, though a step's values are a lone adatom's. Other atoms first have to leave theirs.", "simulation": "Our own mean-field rate equations, with 15 sites a nm² and nothing fitted to measurements, ran from the clean face for up to 100 cycles. Residues can go on building up for thousands, so even a growth that isn't marked as still changing may later fall, or stop. By-products never return, one with a metal, Si or B but no C or H leaves no faster than its vapour pressure in that functional allows (where it isn't also a reactant, and the calculated solids and 100 Pa of O2 can make it up; RPBE's is often many powers of ten above the others', and can give false etching), and the face keeps its structure. In a cycle, residues stay on top and block the face, and a solid that their chemical potentials favour is only noted. The precursor was also run by itself, on the steps that all its cycles on this face share, and once more with its metal's carbides, nitrides, oxides and phosphides free to grow and one atomic layer of the film within reach. Any carbon of its own can also become graphite, with no barrier, in a third such run, and in no other. In those three its own O, and its N except on a nitride, are crowded as its other fragments are. No other solid has a surface of its own, so the model can miss the growth of an oxide that ends a real window. The cycles ended sooner only where they repeated exactly, or were very slow to integrate. Any others are marked as still changing if their deposit varied by over 5% plus 0.005 atoms a nm² in the last 30, unless they swing. A swing's mean can depend on the time steps. Bare foreign adatoms that are under 1e-20 a site name no solid, unless the face also holds islands of them, or bare carbon chains.", "crowding": "A fragment's binding weakens as in DFT's layers of it, or of one with the same two or more atoms other than H, and steeply beyond the densest, which a small cell can make too sharp for a large ligand. Any other, and NH3, is raised by the layer's spreading pressure times its van der Waals footprint, and if it's volatile by at most its binding. Any attraction in DFT's layers is left out, unless single atoms gather into islands. A gas with a calculated vapour pressure counts as volatile above 1e-4 Pa, a sharp switch that can itself start or stop the growth. Only this cycle's own layers lend their curves, so another cycle on this face may crowd the same fragment differently. A molecule that may lie on top of the layer takes almost no room, so one that evaporates slowly can pile up past a layer. A metal complex's saddle is raised as its reactants are, and any other by the mean of its two sides. There are no hydrogen bonds between unlike species, so NH3 and H2O are hindered too much. In 5678 of our rev-vdW-DF2 calculations of a fragment or a saddle in a layer of another, made after this rule was chosen, the mean rise was 0.52 eV, and 0.80 eV by this rule, whose mean error was 0.50 eV (77% of the rises' mean size). 40% of those layers were of O, CO, Cl or F, and 75% on pure metals. A full layer can jam, since a step's products need their whole size in it, which can give a false lack of growth. Growth can be very sensitive to those sizes: making one residue 7% smaller cut one cycle's a hundredfold, and giving fragments that differ only in H their own sizes, in place of one, moved some onsets by over 200 K, in several functionals alike. The model also assumes that H crowds only H, that bare metal atoms crowd only each other, that a co-reactant's own O, N, halogen, Si, B, Al or Zn species crowd only each other (but for O beside a halide or oxide precursor), and that all the rest crowd each other. In DFT's layers those groups do crowd each other. The assumption stands in for a real layer's defects and for reactions on top of it, so the groups' amounts can add up to more than a real face holds. One further run has a single group. Where a layer was calculated in two cells, and its lone fragment binds more strongly in the wider one than in the narrower, that gain is left out, as is any smaller repulsion."}, "checks_against_measurements": ["This model missed our pass mark against published processes (70% of each outcome right, and temperatures within 50 K, better than guessing their median and 75% in order). So did an earlier version, whose cases guided its changes. It ran at its own doses, on flat faces, and is fitted to no case, but wasn't built blind to any. Growth counted, self-limited or not, at any temperature that the paper tried, unless one foreign solid stayed favoured. The figures are rev-vdW-DF2's. Its new cases are too few for a pass. Of 6 processes that grew the metal, it grew it in 3, but all of those are just old cases with one more dose. In 6 that grew an oxide or a nitride, it grew no metal, but nothing else either. For 7 precursors, its temperatures of decomposition were a mean 219 K from the published ones (42% of the absolute temperature; +162 K with its sign), or 120 K (23%; +40 K) if their carbon can become graphite, against 85 K for guessing their median. Many of the published ones are only upper bounds, and one is disputed. On the old cases, which are no test of the changes, it grew the metal in 19 of the 24 that did (RPBE in 4, and rev-vdW-DF2 in 2 if every adsorbate crowds every other), and wrongly in 3 of the 11 that didn't. It was off by 78 K (16%; +58 K) in 18 lowest reported temperatures of growth, against 47 K for guessing, and by 267 K (50%; +255 K) in 8 of decomposition, or 126 K (24%; +37 K) with graphite, against 86 K. Temperatures outside 50 to 650 °C count as those ends, and without graphite 9 of the 15 precursors didn't decompose below 650 °C. Most of the processes that grew the metal burn the ligands of Ru, Rh or Ir, and none confirms the model's growth from a chloride, or of a silicide or an aluminide.", "The model also missed our pass mark on published processes for Co, Cu, Ni, Pt, W and four nitrides, with no silicide or aluminide among them. They were listed beforehand, but the model was then changed after runs on closely related cycles, and a few weren't calculated. In rev-vdW-DF2 it grew the metal in 13 of 15 that did (7 if every adsorbate crowds every other, and 4 in RPBE), though two of those were only a Cu precursor's own decomposition. The count stayed at 13 until more of nitrogen's steps were added, which made it 14, but that came after these results had been seen, so the gain is no test. It grew the metal in just 2 of 12 more that had been set aside as poorer tests. It grew a conducting nitride in 2 of 10 that did, and only from 450 °C. Of 28 that gave an oxide, another nitride or nothing, it wrongly grew the conductor in 11 (4 with that crowding), and nothing in 14. With O₂ or O₃ as the only co-reactant, all 12 processes of Co, Cu, Ni and W really gave oxides, but it gave the metal in 7. It was off by a mean 122 K (23% of the absolute temperature; +89 K with its sign) in 11 lowest reported temperatures of growth, most of all on the nitrides, against 79 K for guessing their median. In 11 temperatures of decomposition, many only bounds and none on Cu or Ni, it was off by 264 K (51%; +264 K), or 135 K (26%; +84 K) with graphite, against 66 K. Those figures count as 650 °C the 2 that didn't grow below that, and the 7 that didn't decompose (1 with graphite).", "Against the tabulated enthalpies of 26 whole reactions of 12 precursors (halides, carbonyls and RuO₄), for each molecule of precursor, the mean absolute error was 1.57 eV (47% of the mean size) in rev-vdW-DF2, 1.59 (47%) in r²SCAN+rVV10, 1.94 (57%) in optB88-vdW and 1.76 (52%) in RPBE. Every one was too far uphill in every method, so the methods' spread doesn't show this error. VASP repeated three of them in all but RPBE, and was a further 0.05 to 0.36 eV uphill (2% to 13% of the error). In rev-vdW-DF2, 93 differences between them of over 0.3 eV (5.1 on average) were 15% off, and 95% had the right sign. So rev-vdW-DF2 missed our pass mark (0.5 eV and 15%). For 3 that burn two precursors' ligands, the mean absolute error was 5.53 eV (8.9% of the mean size) in rev-vdW-DF2, 4.46 (7.1%) in r²SCAN+rVV10, 5.67 (9.1%) in optB88-vdW and 4.88 (7.8%) in RPBE. So rev-vdW-DF2 missed our pass mark (the same).", "Against 15 barriers of small molecules on Ru, Rh, Ir and NiAl, derived from measurements (three are those of functionals that match molecular beams, one of them RPBE), the mean absolute error was 0.41 eV (46% of the mean size) in rev-vdW-DF2, 0.50 (55%) in r²SCAN+rVV10, 0.35 (39%) in optB88-vdW and 0.16 (18%) in RPBE. On average rev-vdW-DF2 put the 7 from the gas 0.56 eV (77%) too low, the 5 splittings on the surface 0.29 eV (31%) too low and the 3 recombinations 0.28 eV (22%) too high. In rev-vdW-DF2, 29 differences between them of over 0.2 eV (0.87 on average) were 58% off, and 86% had the right sign. So rev-vdW-DF2 missed our pass mark (0.2 eV and 25%, with differences under 50% off and 85% right in sign). RPBE met it. Trends between faces are barely tested. No measured case had a halogen, a precursor or a large ligand, or was on Mo or a silicide.", "Against 9 binding energies of H, O and small molecules on Ru, Rh and Ir, derived from measurements, the mean absolute error was 0.33 eV (29% of the mean size) in rev-vdW-DF2, 0.49 (43%) in r²SCAN+rVV10, 0.33 (29%) in optB88-vdW and 0.29 (25%) in RPBE. In rev-vdW-DF2, all of them were too strong. RPBE's error is mostly that of NH₃ and two alkanes, which it binds too weakly or not at all. In rev-vdW-DF2, 7 differences between them of over 0.2 eV (0.61 on average) were 25% off, and 100% had the right sign. So rev-vdW-DF2 missed our pass mark (0.2 eV and 25%, with differences under 50% off and 85% right in sign). Trends between faces are barely tested. No measured case had a halogen, a precursor or a large ligand, or was on Mo or a compound."], "this_network": {"fragments": 47, "steps": {"with a saddle": 68, "with no saddle on their lowest proposed path": 2}, "layers": 10}, "how_steps_are_given": "Each functional's list is the reaction energy and the barrier (electronic, in eV), and log10 of the rate constant per second at 200, 300 and 400 °C. All are for the bare face, and count from reactants that lie apart, so crowding changes them. A rate is the constant times each reactant's coverage, and a landing's is for one site at its dose's pressure. The bonds and the prefactor are rev-vdW-DF2's, and the prefactor goes with the electronic barrier at 300 °C. The lists of fastest steps rank only scissions, chosen transfers and desorption, and not additions or most other reverse steps, which may be faster.", "cycle": {"simulation": "rev-vdW-DF2's at 75 °C", "outcome": "unlimited growth", "its last cycle's balance for each Ni atom, to two figures, without traces but with side reactions, which an endless supply of gas can make huge": "Ni(CO)4(g) → Ni(s) + 4 CO(g)", "route": "One closed route along that cycle's net flows, for one unit of Ni. Others run beside it, so its net reaction needn't be the balance. On balance this route takes up no CH3CH(CH3)OH.", "net": {"reaction": "Ni(CO)4(g) → Ni(s) + 4 CO(g)", "electronic energy, and free energy at 200, 300 and 400 °C with each gas at 1 bar, in eV": {"rev-vdW-DF2": [2.85, 0.69, 0.28, -0.12], "r²SCAN+rVV10": [2.96, 0.81, 0.4, 0.0], "optB88-vdW": [2.76, 0.6, 0.19, -0.21], "RPBE": [2.65, 0.5, 0.09, -0.31]}, "agreement": "The functionals agree on the sign at 300 °C, where they differ by up to 0.31 eV, or 129% of its mean size.", "by_other_methods": {"about": "Enthalpy at 298 K, partly from measurement. The gases and the solid's free atoms are in each method, in Gaussians, with rev-vdW-DF2's vibrations. The atoms condense by their elements' measured enthalpies of sublimation (CRC Handbook, 2000), and a compound forms from its elements in rev-vdW-DF2. It has no spin–orbit coupling, whose lowering of a heavy atom would put deposition further downhill. No rate or simulation uses it. Against the tabulated enthalpies of 12 reductions of gaseous halides and oxides by H₂, the mean absolute error was 0.46 eV (20% of the mean size) in ωB97M-V, 0.55 (23%) in ωB97M(2) and 0.35 (15%) in CCSD(T). So ωB97M-V missed our pass mark (0.5 eV and 15%). On the 26 reactions by which the slabs' methods were checked, the mean absolute error was 0.72 eV (21% of the mean size) in ωB97M-V, 0.85 (25%) in ωB97M(2) and 0.32 (9.4%) in CCSD(T). On the 3 that burn ligands, the mean absolute error was 1.68 eV (2.7% of the mean size) in ωB97M-V, 1.68 (2.7%) in ωB97M(2) and 0.32 (2.1%) in CCSD(T) (on the 1 that gave a value). No scored case had Rh or Ir. The double hybrid ωB97M(2) can break down on Ni and Co complexes: it gives 4.0 eV for Ni(CO)4 → Ni + 4 CO, over twice CCSD(T)'s 1.9. No scored case had Co.", "enthalpy_at_25_°C_eV": {"CCSD(T)": 1.86, "ωB97M-V": 0.74, "ωB97M(2)": 4.01}}}, "doses": [{"dose": "Ni(CO)4", "sum": "Ni(CO)4(g) → Ni(s) + 4 CO(g)", "steps": [{"step": "Ni(CO)4(g) → Ni(CO)4*", "rev-vdW-DF2": [-2.75, 0.0, 3.8, 3.7, 3.7], "r²SCAN+rVV10": [-3.07, 0.0, 3.8, 3.7, 3.7], "optB88-vdW": [-2.69, 0.0, 3.8, 3.7, 3.7], "RPBE": [-1.13, 0.0, 3.8, 3.7, 3.7]}, {"step": "Ni(CO)4* → Ni(CO)3* + CO*", "note": "Its lowest proposed path had no saddle. Any further barrier is the height of a pose on that path over the lowest one.", "rev-vdW-DF2": [-1.15, 0.0, 13.0, 13.1, 13.1], "r²SCAN+rVV10": [-1.12, 0.0, 13.0, 13.1, 13.1], "optB88-vdW": [-1.01, 0.0, 13.0, 12.9, 12.7], "RPBE": [-0.65, 0.03, 11.1, 11.1, 11.1], "log10_prefactor": 13.1}, {"step": "Ni(CO)3* → Ni(CO)2* + CO*", "note": "Its lowest proposed path had no saddle. Any further barrier is the height of a pose on that path over the lowest one.", "rev-vdW-DF2": [-0.18, 0.0, 13.0, 13.1, 13.1], "r²SCAN+rVV10": [0.09, 0.09, 11.8, 12.0, 12.2], "optB88-vdW": [-0.14, 0.0, 13.0, 13.1, 13.1], "RPBE": [-0.3, 0.0, 13.0, 13.1, 13.1], "log10_prefactor": 13.1}, {"step": "Ni(CO)2* → Ni(CO)* + CO*", "rev-vdW-DF2": [0.11, 0.24, 9.8, 10.3, 10.6], "r²SCAN+rVV10": [0.1, 0.2, 10.2, 10.6, 10.9], "optB88-vdW": [0.04, 0.17, 10.5, 10.8, 11.1], "RPBE": [0.01, 0.18, 10.4, 10.8, 11.0], "bonds_at_the_saddle": "Ni–O 3.23 Å", "log10_prefactor": 12.4}, {"step": "Ni(CO)* → Ni* + CO*", "rev-vdW-DF2": [-0.03, 0.09, 11.7, 11.9, 12.0], "r²SCAN+rVV10": [0.11, 0.16, 11.0, 11.3, 11.5], "optB88-vdW": [-0.06, 0.06, 12.0, 12.1, 12.2], "RPBE": [-0.14, 0.01, 12.6, 12.6, 12.6], "bonds_at_the_saddle": "Ni–C 2.98 Å", "log10_prefactor": 12.7}, {"step": "CO* → CO(g)", "times": "4", "rev-vdW-DF2": [2.01, 2.01, -4.7, -1.1, 1.4], "r²SCAN+rVV10": [2.03, 2.03, -4.9, -1.3, 1.2], "optB88-vdW": [1.93, 1.93, -3.9, -0.4, 2.0], "RPBE": [1.48, 1.48, 1.0, 3.6, 5.4], "log10_prefactor": 16.5}, {"step": "Ni* → Ni(s)", "reaction_energy_eV": {"rev-vdW-DF2": -1.17, "r²SCAN+rVV10": -1.26, "optB88-vdW": -1.11, "RPBE": -1.05}}]}]}, "competing_reactions": {"fastest_steps_of_each_reactant_and_ligand": {"Ni(CO)4*": [{"step": "Ni(CO)4* → Ni(CO)3* + CO*", "values": "as above"}, {"step": "Ni(CO)4* → Ni(CO)4(g)", "rev-vdW-DF2": [2.75, 2.75, -11.8, -6.8, -3.3], "r²SCAN+rVV10": [3.07, 3.07, -15.1, -9.6, -5.7], "optB88-vdW": [2.69, 2.69, -11.1, -6.2, -2.8], "RPBE": [1.13, 1.13, 5.5, 7.5, 8.9], "log10_prefactor": 17.4}], "CH3CH(CH3)OH*": [{"step": "CH3CH(CH3)OH* → CH3CH(CH3)OH(g)", "rev-vdW-DF2": [0.72, 0.72, 9.5, 10.7, 11.5], "r²SCAN+rVV10": [0.9, 0.9, 7.6, 9.1, 10.1], "optB88-vdW": [0.81, 0.81, 8.6, 9.9, 10.8], "RPBE": [-0.09, 0.0, 13.0, 13.1, 13.1], "log10_prefactor": 17.0}, {"step": "CH3CH(CH3)OH* → CH3CH(CH3)O* + H*", "rev-vdW-DF2": [-0.68, 0.85, 5.9, 7.2, 8.1], "r²SCAN+rVV10": [-0.93, 0.76, 6.9, 8.0, 8.8], "optB88-vdW": [-0.66, 0.89, 5.5, 6.8, 7.8], "RPBE": [-0.32, 1.07, 3.6, 5.3, 6.5], "bonds_at_the_saddle": "O–H 1.26 Å", "log10_prefactor": 14.7}, {"step": "CH3CH(CH3)OH* → CH3C(CH3)OH* + H*", "rev-vdW-DF2": [0.13, 0.91, 5.2, 6.6, 7.6], "r²SCAN+rVV10": [0.15, 1.09, 3.4, 5.1, 6.3], "optB88-vdW": [0.2, 0.99, 4.4, 5.9, 7.0], "RPBE": [0.59, 1.13, 2.9, 4.7, 6.0], "bonds_at_the_saddle": "C–H 1.73 Å", "log10_prefactor": 14.6}], "CO*": [{"step": "CO* → CO(g)", "values": "as above"}, {"step": "CO* → C* + O*", "rev-vdW-DF2": [1.17, 2.83, -17.4, -12.2, -8.6], "r²SCAN+rVV10": [1.05, 2.79, -17.0, -11.9, -8.3], "optB88-vdW": [1.19, 2.84, -17.6, -12.3, -8.7], "RPBE": [1.51, 3.11, -20.4, -14.7, -10.7], "bonds_at_the_saddle": "C–O 1.83 Å", "log10_prefactor": 12.7}]}, "the_precursor_alone": {"about": "One dose and purge of the precursor on the clean face at 400 °C, in rev-vdW-DF2's simulation.", "gases_given_off_less_taken_up_per_nm2": {"CO(g)": 620000, "Ni(CO)4(g)": -160000}, "left_on_each_nm2": {}, "one_of_its_routes": "Ni(CO)4(g) → Ni(s) + 4 CO(g)", "steps": [{"step": "Ni(CO)4(g) → Ni(CO)4*", "values": "as above"}, {"step": "Ni(CO)4* → Ni(CO)3* + CO*", "values": "as above"}, {"step": "Ni(CO)3* → Ni(CO)2* + CO*", "values": "as above"}, {"step": "Ni(CO)2* → Ni(CO)* + CO*", "values": "as above"}, {"step": "Ni(CO)* → Ni* + CO*", "values": "as above"}, {"step": "CO* → CO(g)", "times": "4", "values": "as above"}, {"step": "Ni* → Ni(s)", "values": "as above"}]}, "by_thermodynamics": {"about": "Each reactant's most favourable overall reaction by itself or with the film, whatever its rate, among the calculated solids and this network's gases, by rev-vdW-DF2's free energy at 300 °C.", "Ni(CO)4": {"reaction": "Ni(CO)4(g) → Ni(s) + 2 C(s) + 2 CO2(g)", "electronic energy, and free energy at 200, 300 and 400 °C with each gas at 1 bar, in eV": {"rev-vdW-DF2": [-2.22, -2.36, -2.4, -2.44], "r²SCAN+rVV10": [-2.35, -2.49, -2.53, -2.57], "optB88-vdW": [-2.1, -2.24, -2.28, -2.31], "RPBE": [-1.62, -1.76, -1.8, -1.84]}, "agreement": "The functionals agree on the sign at 300 °C, where they differ by up to 0.73 eV, or 32% of its mean size."}, "CH3CH(CH3)OH": {"reaction": "CH3CH(CH3)OH(g) → 1/2 C(s) + 1/2 CO2(g) + 2 CH4(g)", "electronic energy, and free energy at 200, 300 and 400 °C with each gas at 1 bar, in eV": {"rev-vdW-DF2": [-0.65, -1.7, -1.89, -2.07], "r²SCAN+rVV10": [-0.63, -1.68, -1.87, -2.05], "optB88-vdW": [-0.7, -1.75, -1.94, -2.12], "RPBE": [-0.94, -1.99, -2.18, -2.36]}, "agreement": "The functionals agree on the sign at 300 °C, where they differ by up to 0.31 eV, or 16% of its mean size."}}, "decomposition_in_the_gas": {"method": "Single points in Gaussian bases in our DFT code, on PBE0-D3(BJ) structures, for the single steps that a search with the learned potential OrbMol-v2 found likeliest. Saddles have transition-state theory's rates, and bonds that break without one a ceiling, from rejoining at every collision. The rates are for 10 Pa of the vapour in 100 Pa of N2, and are forward ones alone, so less is lost where the products rejoin. Surfaces, chains and routes of several steps aren't counted, and can be far faster. Against 5 measured rates of silanes' and aluminium alkyls' eliminations at high pressure, the rates were off by a mean factor of 18.1 in ωB97M-V, 19.8 in PBE0-D3(BJ) and 86.0 in r²SCAN-D4. As free-energy barriers, in ωB97M-V, 8 differences between them of over 0.2 eV (0.68 on average) were 29% off, and 100% had the right sign. So ωB97M-V missed our pass mark (tenfold, with differences under 50% off and 85% right in sign). No transition metal's rate was checked, nor the slowing at low pressure. These rates aren't in the simulation.", "Ni(CO)4": {"fastest_at_400_°C": "Ni(CO)4 → Ni(CO)3 + CO", "doubts": ["Some of these results are doubtful; see the notes after them."], "log10 of a ceiling on the calculated channels' forward rate per second at 200, 300 and 400 °C": {"ωB97M-V": [4.4, 5.4, 6.0], "PBE0-D3(BJ)": [3.4, 4.7, 5.5], "r²SCAN-D4": [1.8, 3.6, 4.7], "ωB97M(2)": [0.3, 2.5, 3.9], "CCSD(T)": [2.6, 4.2, 5.1]}, "notes_on_the_results": {"doubts": ["ωB97M-V's energy of Ni(CO)4 → Ni(CO)3 + CO is 29 kJ/mol below CCSD(T)'s 131 (both electronic), so the main value is unsure."]}}, "CH3CH(CH3)OH": {"fastest_at_400_°C": "CH3CH(CH3)OH → CH3CHCH2 + H2O", "log10 of the calculated channels' forward rate per second at 200, 300 and 400 °C": {"ωB97M-V": [-16.1, -10.9, -7.3], "PBE0-D3(BJ)": [-15.7, -10.5, -6.9], "r²SCAN-D4": [-14.0, -9.2, -5.6], "ωB97M(2)": [-16.6, -11.3, -7.6], "CCSD(T)": [-16.9, -11.6, -7.8]}}}}, "simulated_growth": {"about": "Simulated every 25 °C. Growth is the metal's atoms a nm² in the last cycle, and counts from 0.15. It's unlimited, as in chemical vapour deposition, if it's over 30 or if a dose of the precursor by itself still deposits over a quarter as much after 200 to 1,900 s of it, on the shared steps, which lack any traps or routes that this cycle's add. That deposit may then still be changing, by tenfold or more. What one reactant deposits otherwise is named at about that share, and etching is a net loss of the metal. Such rates assume an endless supply of gas. Self-limited growth needn't be saturated, since the cycle may clear the residues that stop a reactant by itself. A window is where growth is self-limited, the metal's share of the deposit is within 9 at.% of the film's, the precursor doesn't go on depositing with its residues, and no foreign solid is named. One is named only if it's favoured at the end of every dose (in unlimited growth, of the precursor's), among the elements and the incomplete set of compounds, nearly all binary, that were calculated. The face also has to hold over one atom a nm² of each of its foreign elements, even if only in whole ligands, so a solid may be favoured within a window too. Of several, the one that gains most for each of its atoms is named, though another may be more stable. All four functionals put every checked deposition from a halide, a carbonyl or RuO4 too far uphill, by about half of its enthalpy's mean size, so a lack of growth, or etching, may be false even where they agree.", "doubt": "With no Hubbard U, rev-vdW-DF2 forms NiO from its elements with a static energy of -1.50 eV, 40% less in size than r²SCAN+rVV10's -2.51, so it may miss an oxide. The precursor's carbon has no sink in the model's main runs, so any that stays shuts the face, and limits the growth by assumption. A lack of deposition by the precursor alone, or a window's upper end, is therefore no sign that it's stable. In the other limit, if its carbon can also become graphite with no barrier, which may be too easy, the precursor alone first goes on depositing at 75 °C in rev-vdW-DF2. Only bare C atoms and chains become graphite, so any other fragments can jam the face, and delay that by over 100 K.", "rev-vdW-DF2": {"outcomes": {"50 °C": "no growth of Ni", "75 to 100 °C": "unlimited growth", "125 to 650 °C": "unlimited growth, with solid C favoured"}, "°C": [100, 150, 200, 250, 300, 350, 400], "Ni in a cycle": [3.4, 130, 2200, 21000, 98000, 160000, 160000], "Ni from the precursor alone, with no sink for its carbon": [3.4, 130, 2200, 22000, 120000, 160000, 160000], "Ni from the precursor alone, if its residues can form solids, and its carbon graphite, with no barrier": [3.4, 130, 2200, 22000, 120000, 160000, 160000], "C left in broken ligands by its first dose": [0, 0, 0, 0, 0, 0, 0], "at_50_°C_where_the_cycles_give_no_growth": {"left_on_each_nm2": {"CO*": 9.5}, "most_limiting_step": "CO* → CO(g), in the dose and purge of Ni(CO)4. Its barrier on the bare face is 2.01 eV. Made ten times faster both ways, it raises the growth a few cycles later from 0.029 to 0.2, the most of 3 tried that pile up no residue. Over the last 20 of 200 more cycles the mean growth is 0.2 with that haste, and 0.029 without."}}, "r²SCAN+rVV10": {"outcomes": {"50 °C": "no growth of Ni", "75 to 650 °C": "unlimited growth, with solid C favoured"}, "°C": [100, 150, 200, 250, 300, 350, 400], "Ni in a cycle": [1.1, 43, 850, 8100, 33000, 100000, 160000], "Ni from the precursor alone, with no sink for its carbon": [1.3, 44, 870, 9500, 64000, 160000, 160000], "Ni from the precursor alone, if its residues can form solids, and its carbon graphite, with no barrier": [1.3, 44, 870, 9500, 64000, 160000, 160000], "C left in broken ligands by its first dose": [0, 0, 0, 0, 0, 0, 0], "at_50_°C_where_the_cycles_give_no_growth": {"left_on_each_nm2": {"CO*": 9.5}, "most_limiting_step": "CO* → CO(g), in the dose and purge of Ni(CO)4. Its barrier on the bare face is 2.03 eV. Made ten times faster both ways, it raises the growth a few cycles later from 0.027 to 0.18, the most of 3 tried that pile up no residue. Over the last 20 of 200 more cycles the mean growth is 0.18 with that haste, and 0.027 without."}}, "optB88-vdW": {"outcomes": {"50 °C": "no growth of Ni", "75 to 100 °C": "unlimited growth", "125 to 650 °C": "unlimited growth, with solid C favoured"}, "°C": [100, 150, 200, 250, 300, 350, 400], "Ni in a cycle": [10, 350, 5400, 45000, 160000, 160000, 160000], "Ni from the precursor alone, with no sink for its carbon": [10, 350, 5400, 47000, 160000, 160000, 160000], "Ni from the precursor alone, if its residues can form solids, and its carbon graphite, with no barrier": [10, 350, 5400, 47000, 160000, 160000, 160000], "C left in broken ligands by its first dose": [0, 0, 0, 0, 0, 0, 0], "at_50_°C_where_the_cycles_give_no_growth": {"left_on_each_nm2": {"CO*": 9.5}, "most_limiting_step": "CO* → CO(g), in the dose and purge of Ni(CO)4. Its barrier on the bare face is 1.93 eV. Made ten times faster both ways, it raises the growth a few cycles later from 0.11 to 0.73, the most of 4 tried that pile up no residue. Over the last 20 of 200 more cycles the mean growth is 0.73 with that haste, and 0.11 without."}}, "RPBE": {"outcomes": {"50 to 650 °C": "unlimited growth"}, "°C": [100, 150, 200, 250, 300, 350, 400], "Ni in a cycle": [740, 12000, 80000, 170000, 170000, 160000, 160000], "Ni from the precursor alone, with no sink for its carbon": [740, 12000, 80000, 170000, 170000, 160000, 160000], "Ni from the precursor alone, if its residues can form solids, and its carbon graphite, with no barrier": [740, 12000, 80000, 170000, 170000, 160000, 160000], "C left in broken ligands by its first dose": [0, 0, 0, 0, 0, 0, 0]}, "rev-vdW-DF2, if every adsorbate crowds every other": {"50 °C": "no growth of Ni", "75 to 125 °C": "unlimited growth", "150 to 650 °C": "unlimited growth, with solid C favoured"}}, "one_simulated_cycle": {"about": "Cycle 21 of rev-vdW-DF2's simulation at 75 °C, on each nm². Only the largest amounts are given.", "doses": [{"dose": "Ni(CO)4", "gases_given_off_less_taken_up": {"CO(g)": 1.5, "Ni(CO)4(g)": -0.38}, "left_after_its_purge": {"CO*": 9.5}}, {"dose": "CH3CH(CH3)OH", "gases_given_off_less_taken_up": {}, "left_after_its_purge": {"CO*": 9.5}}]}, "simulated_window_up_to_400_°C": {"rev-vdW-DF2": "none", "r²SCAN+rVV10": "none", "optB88-vdW": "none", "RPBE": "none", "agreement": "No functional has one.", "rev-vdW-DF2, if every adsorbate crowds every other": "none"}}